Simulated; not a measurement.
{"formula": "Nd2Tl", "space_group": "P6_3/mmc", "property": "barrier to an atom's migration", "of": {"atom": "Nd", "mechanism": "interstitial", "path": "the easiest"}, "method": {"name": "a search for hops in the learned potential PET-OMat, which gave no path to be calculated in r²SCAN", "program": "UPET 0.3.1 and ASE 3.30", "known_error": "For self-interstitials in our tests, plain r²SCAN was within 0.06 eV of the measured barrier in four pure metals, and 0.8 eV above it in platinum."}, "notes": ["Within one search, any second potential only recalculates the energies, with no atom moved, and its figures aren't given here.", "The values leave out spin–orbit coupling.", "The remaining notes are on the crystal's structure and ground state.", "Nd is calculated as trivalent, with its 4f electrons held in the core, so their moment and levels are left out. Its PAW file is pslibrary's, regenerated with an added f projector that was set by agreement with VASP.", "The ground state's values with spin–orbit coupling are our DFT code's without it, plus the changes that VASP finds in r²SCAN, since our DFT code can't add it with our PAW files that hold 4f electrons in the core.", "r²SCAN can give a metal moments that are too large, or that the real one lacks, and can choose the wrong order."], "structure": {"cell": {"a": 5.562, "c": 6.947}, "sites": [["Nd", "2a", 0, 0, 0], ["Nd", "2c", "1/3", "2/3", 0.25], ["Tl", "2d", "1/3", "2/3", 0.75]], "relaxed_in": "r²SCAN", "starting_structure": "a measured one from the Crystallography Open Database"}, "values": {"barrier_eV": null}, "ground_state": {"method": "r²SCAN", "program": "our DFT code", "energy_above_hull_meV_per_atom": 9, "magnetic_order_without_4f_moments": "ferromagnetic"}, "notes_on_the_results": {"notes": ["No barrier is given, since in the learned potential PET-OMat the atoms round the interstitial rearrange too far for it to be followed from site to site, which can be a sign that the crystal itself is unstable. That rests on structures that the potential relaxed and DFT didn't."]}, "run_times": {"this_property": ["The learned potential PET-OMat, relaxations and nudged elastic bands for an interstitial's hops, unfinished (55 atoms): 58 s on 16 vCPUs (AMD EPYC)."]}}